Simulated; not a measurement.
{"property": "XPS core-level shifts at a defect", "host": "bulk 2H-WS₂", "formula": "WS2", "space_group": "P6_3/mmc", "defect": "an interstitial H", "symbol": "H_i(+1)", "charge": 1, "series": ["Core-level shifts of the host's atoms around an interstitial guest in bulk 2H-WS₂"], "method": "Every value is calculated by DFT, and not measured, in the plane-wave PAW program VASP 6.6.1. The cell has 120 sites, on the measured lattice (Schutte et al., Journal of Solid State Chemistry, 1987, doi:10.1016/0022-4596(87)90057-0), with one mean-value k-point, a cutoff of 320 eV and the PAW files H, S_GW and W_sv. The start is the lowest state of this charge in an earlier search of many sites, shapes and spins, in r²SCAN and HSE06. Its relaxation is in the meta-GGA r²SCAN, as a closed shell. That state's bonds, charges and core levels are used to choose at most three atoms, within 5.5 Å of the defect. On that structure, r²SCAN, the screened hybrid HSE06 and the GGA PBEsol give each one's binding energy as the difference of two total energies (ΔSCF), without and with a whole core hole. Its electron leaves the cell, the valence electrons relax, and the atoms and the other core electrons are held. The hole has no spin, and there is no spin–orbit coupling. Such an energy holds a constant of the PAW file, so only its shift is given, from a reference in the same supercell. Our own code aligns each cell with the perfect one by its far atoms' core levels, and takes out the potential of a charged defect's images, as Kumagai and Oba's point charges (Phys. Rev. B 89, 195205) in the crystal's calculated static permittivity. Bader charges are from critic2, with the smooth valence density summed in the whole density's basins, so they can differ from all-electron ones. The warm-ups start from neutral atoms' density, which in a charged cell draws a harmless warning from VASP's mixer (BRMIX).", "definitions": "A positive shift is to a higher binding energy. It's that between two peaks of one sample, with one Fermi level, in the limit of few defects. A defect that moves the Fermi level also moves all the peaks together, which isn't counted. A charged defect's own potential is counted, with no screening by free carriers or by a nearby defect of the other sign. The initial-state part is from the Kohn–Sham core level in the ground state, and the screening part is the rest, which is negative where the electrons screen the hole better than at the reference. The final state is the one that an SCF with a closed shell reached, and there are no satellites, widths or intensities. Few atoms lie beside a dilute defect, so a shift doesn't show that its peak could be seen. A small v is a vacancy.", "lab_check": "This method missed its lab check, whose mark was a mean miss of 25%. On 36 shifts of a host's atom with one or two known bonds changed, r²SCAN's mean miss was 0.63 eV, or 56% of the measured shifts' mean size (59% in HSE06 and 52% in PBEsol). Of the 34 that were measured at 0.3 eV or more, it gave 33 the right sign and 1 almost no shift, but it gave the smaller shift of Si–H in silicon the wrong sign. All are lines of O, C, Si, Ge or As, so no metal's line was checked, and none was measured at a lone defect in a bulk crystal. They are of the same bond at a surface, at an interface or in a film, where its strain, screening and charge differ. Our shift was too large in 13 of the 14 where our defect was charged (mostly O–H), and too small in 15 of the 22 where it was neutral. On 6 shifts between two forms of a guest, mostly in heavily doped or implanted samples, r²SCAN's mean miss was 2.55 eV (89%), with every sign right. Most of that miss is from two shifts in SiO₂ between forms of opposite charge, which it made about 2.5 times too large.", "known_error": "In our tests in r²SCAN, a cell about twice as large moved 35 shifts at 16 charged defects by a mean 0.02 eV (1.5% of their mean size) and at most 0.08, and 12 shifts at 6 neutral ones by a mean 0.04 eV (6%) and at most 0.15, at a deep defect in silicon. A cutoff of 600 eV with harder PAW files for the light elements moved 20 shifts by a mean 0.01 eV (0.7%). Like atoms' core levels in the perfect cells differ by up to 0.04 eV, and mostly by under 0.01, so a shift of under 0.1 eV means little. Searching 61 defects again, with three times the random moves, found a lower state at 7 of their 183 stable charges (4%).", "notes": ["H has no core level.", "In our tests on a few gas molecules, the frozen core of this PAW file for S made S 2p shifts about 6% larger than all-electron ΔSCF's in PySCF."], "lines": [{"line": "W 4f", "atom": "W2", "which": "the W whose bonds the defect changes most, or one of several such, which is on or near a site of its own, 1.9 Å from the nearest part of the defect", "neighbours_in_r²SCAN": "1 H at 1.85 Å and 6 S at 2.39 to 2.44 Å", "Bader_charge_in_r²SCAN_e": 1.44, "against": "the line of W in the perfect crystal", "shift_eV": {"r²SCAN": 0.83, "HSE06": 0.86, "PBEsol": 0.78}, "agreement_between_methods": "The three methods agree on the sign. They span 0.08 eV, or 10% of their mean size.", "parts_in_r²SCAN_eV": {"initial_state": 0.81, "screening": 0.02}, "alignment_and_images_included_in_r²SCAN_eV": 0.3, "reference_sites_in_r²SCAN": [{"neighbours": "6 S at 2.40 Å", "Bader_charge_e": 1.36}]}, {"line": "S 2p", "atom": "S6", "which": "of the S at and around the defect, the one with the largest initial-state shift, which is on or near a site of its own, 2.4 Å from the nearest part of the defect", "neighbours_in_r²SCAN": "3 W at 2.40 to 2.44 Å", "Bader_charge_in_r²SCAN_e": -0.63, "against": "the line of S in the perfect crystal", "shift_eV": {"r²SCAN": 0.52, "HSE06": 0.54, "PBEsol": 0.52}, "agreement_between_methods": "The three methods agree on the sign. They span 0.02 eV, or 4% of their mean size.", "parts_in_r²SCAN_eV": {"initial_state": 0.58, "screening": -0.06}, "alignment_and_images_included_in_r²SCAN_eV": 0.3, "reference_sites_in_r²SCAN": [{"neighbours": "3 W at 2.40 Å", "Bader_charge_e": -0.68}]}], "structure_in_r²SCAN": {"shape": "One H lies between the sites, with 3 W at 1.85 Å.", "largest_force_eV_per_Å": 0.03, "triplet_above_the_closed_shell_at_this_structure_and_k_point_eV": 1.31, "nearest_and_most_shifted_atoms": {"columns": "atom, x, y and z (Å from the defect's middle), Bader charge (e), and initial-state shift (eV; S 2p and W 4f) from its own site in the perfect crystal, or for one of the defect's own atoms from its reference", "rows": ["H1 0.000 0.000 0.000 -0.34 –", "W2 -1.603 0.926 -0.004 +1.44 +0.81", "W3 1.605 0.925 -0.004 +1.44 +0.81", "W4 0.001 -1.852 -0.004 +1.44 +0.81", "S5 0.002 1.851 1.577 -0.64 +0.57", "S6 -1.603 -0.926 1.577 -0.63 +0.58", "S7 1.604 -0.925 1.577 -0.64 +0.57", "S8 0.001 1.850 -1.585 -0.64 +0.57", "S9 -1.603 -0.926 -1.585 -0.64 +0.58", "S10 1.603 -0.925 -1.585 -0.63 +0.57", "W11 0.002 3.658 -0.004 +1.38 +0.46", "W12 3.170 -1.828 -0.004 +1.38 +0.46", "W13 -3.169 -1.830 -0.004 +1.38 +0.47", "S14 -3.159 1.826 1.571 -0.66 +0.50", "S15 0.001 -3.650 1.570 -0.66 +0.50", "S16 3.162 1.824 1.570 -0.66 +0.50"]}, "primitive_cell_Å": ["3.1530 0.0000 0.0000", "-1.5765 2.7306 0.0000", "0.0000 0.0000 12.3230"], "supercell_matrix": [[0, -4, 0], [1, 0, 1], [-5, -3, 0]], "nearest_image_Å": 12.6}, "run_times": ["r²SCAN relaxation in VASP, with core levels and a triplet's single point (121 atoms): 799 s on 16 vCPUs (AMD EPYC).", "r²SCAN relaxation of the perfect cell in VASP, with core levels (120 atoms): 368 s on 16 vCPUs (AMD EPYC).", "r²SCAN single point in VASP, and its Bader charges in critic2, 2 runs (120 to 121 atoms): 146 to 160 s each on 16 vCPUs (AMD EPYC).", "r²SCAN single points without a core hole and with each, in VASP, from a semilocal warm-up, 3 runs (120 to 121 atoms): 343 to 639 s each on 16 vCPUs (AMD EPYC, Intel Xeon).", "HSE06 single point without a core hole, in VASP, from a semilocal warm-up, 2 runs (120 to 121 atoms): 841 to 1,475 s each on 16 vCPUs (AMD EPYC).", "HSE06 single point with a core hole, in VASP, from a semilocal warm-up, 4 runs (120 to 121 atoms): 912 to 1,399 s each on 16 vCPUs (AMD EPYC, Intel Xeon).", "PBEsol single points without a core hole and with each, in VASP, from a semilocal warm-up, 3 runs (120 to 121 atoms): 160 to 477 s each on 16 vCPUs (AMD EPYC, Intel Xeon).", "PBEsol single point without a core hole, in VASP, from a semilocal warm-up (120 atoms): 90 s on 16 vCPUs (Intel Xeon)."]}